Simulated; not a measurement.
{"formula": "C4H4Li2O6", "space_group": "P2_1/c", "property": "band gap", "method": {"name": "HSE06, without phonons or spin–orbit coupling, but for the values that name the coupling", "program": "dft", "known_error": "In our tests on crystals other than halides to which it gave 4 to 6 eV, HSE06 missed 14 measured band gaps by 0.4 eV on average, nearly always too narrow, and 28 edges of absorption by as much, either way."}, "notes": ["Coordinates of k are in the reciprocal axes of the conventional cell."], "structure": {"cell": {"a": 6.453, "b": 4.979, "c": 8.783, "beta": 95.48}, "sites": [["Li", "4e", 0.1264, 0.1576, 0.2645], ["H", "4e", 0.3069, 0.1595, 0.5464], ["H", "4e", 0.4531, 0.6867, 0.6308], ["C", "4e", 0.2404, 0.6653, 0.4274], ["C", "4e", 0.4048, 0.5382, 0.5426], ["O", "4e", 0.125, 0.5123, 0.3426], ["O", "4e", 0.233, 0.5826, 0.9204], ["O", "4e", 0.3306, 0.1876, 0.1181]], "relaxed_in": "r²SCAN+rVV10", "starting_structure": "a measured one from the Crystallography Open Database"}, "values": {"band_gap_eV": 5.71, "gap_type": "direct", "valence_top_at": "Γ", "conduction_bottom_at": "Γ", "least_direct_gap_eV": 5.71, "band_gap_with_spin_orbit_eV": 5.71}, "ground_state": {"method": "r²SCAN+rVV10", "program": "dft", "energy_above_hull_meV_per_atom": 124, "band_gap_eV": 4.39, "magnetic_order": "none"}, "notes_on_the_results": {"notes": ["The valence bands are as high at a point near k = (0.19, 0, 0.39), to within 0.01 eV.", "Spin–orbit coupling doesn't change the gap in r²SCAN on this structure, and so is taken not to change HSE06's."]}, "run_times": {"this_property": ["HSE06 single point with band energies (32 atoms, 18 k-points, bands at 7 k-points): 13 s on 16 vCPUs (AMD EPYC).", "r²SCAN single point (32 atoms, 36 k-points): 12 s on 4 vCPUs (AMD EPYC).", "r²SCAN single point (32 atoms, 150 k-points): 9 s on 16 vCPUs (AMD EPYC).", "r²SCAN single point with band energies, 2 runs (32 atoms, 36 k-points): 5 s (bands at 16 k-points) and 10 s (bands at 94 k-points) on 16 vCPUs (AMD EPYC).", "r²SCAN single point with band energies (32 atoms, 36 k-points, bands at 10 k-points): 10 s on 4 vCPUs (AMD EPYC).", "r²SCAN+SOC single point with band energies (32 atoms, 36 k-points, with a search for the band edges over many further k-points): 10 s on 16 vCPUs (AMD EPYC).", "Together these used 14 vCPU-minutes.", "Of these, the runs added for a study of the band edges with spin–orbit coupling (methods run: r²SCAN, r²SCAN+SOC) used 11 vCPU-minutes.", "A calculation may also rest on runs that weren't added for it."]}}